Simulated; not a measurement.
{"formula": "Zn2SnSiN4", "space_group": "Pmn2_1", "property": "point defect", "of": {"defect": "Pr on Zn's site"}, "method": {"name": "HSE06 supercell at one k-point, with the atoms held where r²SCAN left them after a search in PBEsol, and corrected for its size, with the 4f electrons of Pr held in the core, as many as Pr³⁺ has", "program": "VASP 6.6.1, with our DFT code for the band gap and the permittivities, and pydefect 0.10.1 for the correction", "known_error": "This sort of defect wasn't checked systematically, but donors' levels deeper than 0.1 eV were 0.3 eV from measured ones on average, and anion vacancies' 0.5 eV; any level at which the 4f shell of Pr gains or loses an electron is missing, and so is any charge that needs one."}, "notes": ["Charges from +1 to −1 were calculated, in a supercell of 64 atoms whose images lie 10.0 Å apart. There, at one mean-value k-point, away from Γ, VASP relaxed eleven defect structures with PBEsol, and then, with r²SCAN, the best at each charge that the defect held. A relaxation stops, often at its first step in the second functional, once it is predicted to gain under 4 meV more in the first or 8 meV in the second, and that gain is counted. One that runs out of steps may have up to 50 meV left. The size correction (after Kumagai and Oba) uses a static permittivity of 9.6 to 11.1 by axis.", "Only the nearest neighbours are listed, so longer bonds may be left out.", "The remaining notes are on the crystal's structure and ground state.", "The gap in r²SCAN is typically 20 to 30% too narrow, by our tests."], "caution": "Some of these results are doubtful; see the notes after them.", "structure": {"cell": {"a": 6.348, "b": 5.623, "c": 5.256}, "sites": [["Zn", "4b", 0.2486, 0.1654, 0], ["Sn", "2a", 0, 0.347, 0.5001], ["Si", "2a", 0, 0.6733, 0.0013], ["N", "2a", 0, 0.3771, 0.8934], ["N", "2a", 0, 0.6765, 0.3331], ["N", "4b", 0.2246, 0.8224, 0.8881]], "relaxed_in": "r²SCAN", "starting_structure": "a calculated one from the Alexandria database"}, "values": {"host_band_gap_eV": 2.55, "stable_charges": [1, 0], "transition_levels": [{"charges": "+1/0", "above_valence_band_eV": 2.52, "below_conduction_band_eV": 0.03, "kind": "shallow donor"}]}, "ground_state": {"method": "r²SCAN", "program": "our DFT code", "energy_above_hull_meV_per_atom": 21, "magnetic_order": "none"}, "notes_on_the_results": {"notes": ["VASP then ran HSE06 on two of the defect's structures and on the perfect cell, with the atoms held. Those are the states that were stable in r²SCAN or might become so, and the hybrid hasn't tested any other charge. The valence-band top is the perfect cell's highest level, moved by r²SCAN's step from its k-point to the true top, and the gap of 2.6 eV is HSE06's by our DFT code. These values leave out spin–orbit coupling, which hardly changes the ground state's gap.", "As the Fermi level rises through the gap, the defect's charge goes from +1 to 0. (+1/0) is shallow: no deeper state of its electron was found, and a hydrogen-like model with a calculated band mass of 0.23 free-electron masses binds it by roughly 0.029 eV. No negative state was found to be stable in the gap.", "Counting from the valence-band top, the study from r²SCAN's energies, in the same gap, has (+1/0) shallow, about 0.029 eV from the conduction-band bottom by a hydrogen-like model.", "At a charge of +1, it has 4 N at 2.28 to 2.32 Å, where Zn had 4 N at 2.02 to 2.05 Å.", "In HSE06 some of the charge is in a band at a charge of 0, so that state is left out.", "The 4f electrons of Pr are held in the core, so any band edge, level or trapping that they would bring is left out. At a charge of −1 the extra electrons spread widely from each of the search's usual starting structures that settled in PBEsol, whose conduction band lies too low. So four distorted starting structures were relaxed again at a k-point where that band lies 0.55 eV higher. The lowest structure that kept those electrons localised was relaxed in r²SCAN at the usual k-point, and kept them there too.", "These further numbers aren't settled. A state at a charge of 0 isn't counted, since some of the charge is in a band. If it is counted, then by HSE06's own states, at +1 and 0, (+1/0) lies 0.58 eV inside the conduction band. The energy of so spread an electron depends on the cell. At its one k-point, the perfect crystal's lowest empty level lies 1.01 eV above the conduction-band bottom, and the electron gains up to 0.17 eV by exchange with itself.", "A shallow level's depth isn't the hybrid's own, since the model takes its mass and permittivity from the study in r²SCAN. HSE06 often makes so wide a gap too narrow, by a few tenths of an eV or, in the widest, by over 2 eV, so levels may lie further from one edge or both than is given, and one just inside the true gap may be missed."]}, "run_times": {"this_property": ["Our DFT code, r²SCAN single point (16 atoms, 48 k-points): 18 s on 4 vCPUs (Intel Xeon Platinum 8124M).", "Our DFT code, HSE06 single point (16 atoms, 54 k-points): 41 s on 16 vCPUs (AMD EPYC).", "Our DFT code, r²SCAN single point with band energies (16 atoms, 108 k-points, bands at 4 k-points): 18 s on 4 vCPUs (AMD EPYC).", "Our DFT code, r²SCAN DFPT Γ-point phonons, permittivity and Born charges with their ground state (16 atoms, 96 k-points, further k-points of its own for the field's response): 69 s on 16 vCPUs (AMD EPYC).", "pydefect, finite-size charge corrections, 15 runs: 2 to 3 s each on 4 vCPUs, summing to 33 s.", "Its runs, timed or not, include those on the perfect crystal, and the semilocal search for the defect's structures."]}}